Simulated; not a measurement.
{"formula": "Sr3CuGe3", "space_group": "C2/m", "property": "relaxed structure and formation energy", "method": {"name": "r²SCAN", "program": "dft", "known_error": "On alloys and other crystals with few anions or none in our tests, it missed measured formation enthalpies by 0.05 eV per atom and volumes by 1.5% on average. Its competing phases and elements may have used any of our builds. Put on one zero, their energies agreed within 0.13 meV per atom in nine of ten, but about one magnetic run in fifty ended in another state."}, "notes": ["A learned potential took the relaxation's first steps, and DFT finished it. No distortion of lower symmetry was looked for, except any that an order of spins or orbitals brings, so the crystal may be unstable against one.", "The hull is built from a list of measured and predicted phases of these elements, in the same method. Most of those were relaxed by a learned potential and then loosely by DFT, which in a few left the potential's cell as it was.", "In our tests the cohesive energies of 22 transition metals missed by 0.4 eV per atom on average, and a compound carries its elements' errors in proportion.", "The states at the Fermi level are averaged over about 0.1 eV.", "A label such as Sr1 counts that element's sites, in the structure's order.", "The formation energy is relative to fcc Sr (ferromagnetic in r²SCAN, unlike the real metal; the moments lower that metal by about 8 meV per Sr atom), fcc Cu and diamond Ge.", "Our list of phases has no other structure of this formula, so none was compared."], "values": {"formation_energy_eV_per_atom": -0.6, "energy_above_hull_meV_per_atom": 18, "cohesive_energy_eV_per_atom": 3.59, "band_gap_eV": 0.0, "states_at_fermi_level_per_eV_per_atom": 0.33, "unenhanced_sommerfeld_coefficient_mJ_per_K2_per_mol_of_atoms": 0.77, "density_g_per_cm3": 4.9, "volume_Å3_per_atom": 26.37, "magnetic_order": "none", "dimensions_of_bonding": 3, "is_polar": false, "nearest_neighbours_Å": {"Ge–Ge": 2.48, "Cu–Ge": 2.56, "Sr–Ge": 3.08}, "neighbours": {"Sr1": "6 Ge at 3.08 to 3.41 Å, 2 Cu at 3.18 Å and 6 Sr at 3.83 to 4.18 Å", "Sr2": "7 Ge (4 at 3.24, 2 at 3.26 and 1 at 3.39 Å) and 6 Sr at 3.83 to 4.09 Å", "Sr3": "7 Ge at 3.22 to 3.48 Å and 4 Cu (1 at 3.29, 1 at 3.30 and 2 at 3.37 Å)", "Cu": "3 Ge at 2.56 Å and 6 Sr at 3.18 to 3.37 Å", "Ge1": "1 Ge at 2.48 Å, 2 Cu at 2.56 Å and 6 Sr at 3.08 to 3.48 Å", "Ge2": "1 Cu at 2.56 Å, 1 Ge at 2.62 Å (Cu–Ge–Ge 109°) and 7 Sr (2 at 3.24, 2 at 3.25 and 3 at 3.41 Å)", "Ge3": "2 Ge at 2.62 Å (111° apart) and 7 Sr at 3.22 to 3.39 Å"}, "lowest_mixture_of_other_formulas": [{"formula": "SrGe", "space_group": "Cmcm", "share_of_atoms": 0.857, "formation_energy_eV_per_atom": -0.721, "structure_is_from": "the Materials Project"}, {"formula": "Cu", "share_of_atoms": 0.143}], "energy_above_that_mixture_meV_per_atom": 18}, "structure": {"cell": {"a": 11.479, "b": 4.523, "c": 15.063, "beta": 109.29}, "sites": [["Sr", "4i", 0.0477, 0, 0.2768], ["Sr", "4i", 0.1715, 0, 0.5785], ["Sr", "4i", 0.3093, 0, 0.8965], ["Cu", "4i", 0.4168, 0, 0.1287], ["Ge", "4i", 0.0526, 0, 0.94], ["Ge", "4i", 0.3426, 0, 0.2715], ["Ge", "4i", 0.4652, 0, 0.5745]], "relaxed_in": "r²SCAN", "before_relaxation": {"source": "a calculated one from the Alexandria database", "space_group": "C2/m", "cell": {"a": 11.55, "b": 4.556, "c": 15.153, "beta": 109.49}, "sites": [["Sr", "4i", 0.0466, 0, 0.2766], ["Sr", "4i", 0.1722, 0, 0.5786], ["Sr", "4i", 0.31, 0, 0.8958], ["Cu", "4i", 0.4143, 0, 0.128], ["Ge", "4i", 0.0554, 0, 0.9413], ["Ge", "4i", 0.3401, 0, 0.2712], ["Ge", "4i", 0.4647, 0, 0.5744]]}}, "notes_on_the_results": {"notes": ["The relaxed crystal is itself among the listed phases, one from Alexandria.", "No moments survive from a start with parallel spins."]}, "run_times": {"relaxation_and_ground_state": ["The learned potential PET-MAD, first guess at the structure, which DFT may not use (14 atoms): 16 s on 4 vCPUs (AMD EPYC).", "r²SCAN single point, 2 runs (14 atoms): 23 s (108 k-points, light settings) and 27 s (36 k-points, spin-polarised) on 4 vCPUs (AMD EPYC).", "r²SCAN single point, 2 runs (14 atoms): 14 s (108 k-points, spin-polarised, light settings) and 22 s (288 k-points) on 16 vCPUs (AMD EPYC).", "r²SCAN relaxation (14 atoms, 120 k-points, 6 steps): 20 s on 16 vCPUs (AMD EPYC).", "r²SCAN single point with band energies (14 atoms, 144 k-points, bands at 215 k-points): 34 s on 16 vCPUs (AMD EPYC).", "Together these used 28 vCPU-minutes."]}}